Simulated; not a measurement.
{"series": "Ions by the loss of OMe from SnMe₃₋ₙ(OMe)ₙ, in the gas", "what_changes": "the number of Me ligands that OMe replaces, n", "about": "These values are gathered from the members' own records, and the series may have further members that aren't given here. A pair of members is compared in the methods that have both. The methods disagree on it if two put it in opposite orders, each by more than any stated margin, and it's otherwise too close to tell if one is within that margin. Signs are counted likewise. A percentage is null where the mean size is within the margin. Agreement between methods doesn't show that they're right.", "quantities": [{"quantity": "the threshold at 0 K of dissociative attachment, with the electron on what is lost, in eV", "methods_and_checks": ["A threshold is the least energy that an electron has to bring for the parts at rest, with no barrier or resonance calculated, and a negative one means that the step gives out energy. Single points in PySCF, in a triple-zeta basis with diffuse functions (quadruple zeta for CCSD(T)), on ωB97X-D3(BJ) structures, with a shared spin–orbit shift and, unless the value is vertical, zero-point energy. A member may never have been made. Each ion has the lowest form that any start reached. Other isomers weren't searched for, and may lie lower. Thresholds of attachment aren't checked against measurements."], "members": [{"member": "e⁻ + SnMe2(OMe) → SnMe2 + OCH3⁻", "ωB97M-V": 0.74, "PBE0-D3(BJ)": 0.79, "r²SCAN-D4": 0.87, "B2GP-PLYP-D3(BJ)": 0.74, "CCSD(T)": 0.75}, {"member": "e⁻ + SnMe(OMe)2 → SnMe(OMe) + OCH3⁻", "ωB97M-V": 0.3, "PBE0-D3(BJ)": 0.36, "r²SCAN-D4": 0.43, "B2GP-PLYP-D3(BJ)": 0.29, "CCSD(T)": 0.32}, {"member": "e⁻ + Sn(OMe)3 → Sn(OMe)2 + OCH3⁻", "ωB97M-V": -0.32, "PBE0-D3(BJ)": -0.25, "r²SCAN-D4": -0.15, "B2GP-PLYP-D3(BJ)": -0.35, "CCSD(T)": -0.31}], "agreement": {"margin": 0.05, "all methods": {"on_each_member's_sign": {"agree": 3, "disagree": 0}, "on_each_pair's_order": {"agree": 3, "disagree": 0}}, "PBE0-D3(BJ) against ωB97M-V": {"on_each_member's_sign": {"agree": 3, "disagree": 0}, "on_each_pair's_order": {"agree": 3, "disagree": 0}, "mean_difference": 0.06, "mean_absolute_difference_as_percent_of_the_mean_size": 13.2, "mean_absolute_difference_in_changes_between_members_as_percent_of_their_mean_size": 1.9}, "r²SCAN-D4 against ωB97M-V": {"on_each_member's_sign": {"agree": 3, "disagree": 0}, "on_each_pair's_order": {"agree": 3, "disagree": 0}, "mean_difference": 0.143, "mean_absolute_difference_as_percent_of_the_mean_size": 31.6, "mean_absolute_difference_in_changes_between_members_as_percent_of_their_mean_size": 3.8}, "B2GP-PLYP-D3(BJ) against ωB97M-V": {"on_each_member's_sign": {"agree": 3, "disagree": 0}, "on_each_pair's_order": {"agree": 3, "disagree": 0}, "mean_difference": -0.0133, "mean_absolute_difference_as_percent_of_the_mean_size": 2.9, "mean_absolute_difference_in_changes_between_members_as_percent_of_their_mean_size": 2.8}, "CCSD(T) against ωB97M-V": {"on_each_member's_sign": {"agree": 3, "disagree": 0}, "on_each_pair's_order": {"agree": 3, "disagree": 0}, "mean_difference": 0.0133, "mean_absolute_difference_as_percent_of_the_mean_size": 2.9, "mean_absolute_difference_in_changes_between_members_as_percent_of_their_mean_size": 0.9}}}, {"quantity": "the threshold at 0 K of dissociative ionisation, in eV", "methods_and_checks": ["A threshold is the least energy that an electron has to bring for the parts at rest, with no barrier or resonance calculated, and a negative one means that the step gives out energy. Single points in PySCF, in a triple-zeta basis with diffuse functions (quadruple zeta for CCSD(T)), on ωB97X-D3(BJ) structures, with a shared spin–orbit shift and, unless the value is vertical, zero-point energy. A member may never have been made. Each ion has the lowest form that any start reached. Other isomers weren't searched for, and may lie lower. The check that follows covers only the members that are marked as within it. On 16 measured thresholds of dissociative ionisation (of halomethanes, three hydrides and three carbonyls), ωB97M-V is off by a mean of 0.25 eV (2.1%), which passes the limit of 3% that was set beforehand, as do its trends."], "members": [{"member": "e⁻ + SnMe2(OMe) → SnMe2⁺ + OCH3 + 2 e⁻", "ωB97M-V": 9.85, "PBE0-D3(BJ)": 9.73, "r²SCAN-D4": 9.81, "B2GP-PLYP-D3(BJ)": 9.9, "CCSD(T)": 10.06}, {"member": "e⁻ + SnMe(OMe)2 → SnMe(OMe)⁺ + OCH3 + 2 e⁻", "ωB97M-V": 9.85, "PBE0-D3(BJ)": 9.69, "r²SCAN-D4": 9.71, "B2GP-PLYP-D3(BJ)": 9.82, "CCSD(T)": 10.0}, {"member": "e⁻ + Sn(OMe)3 → Sn(OMe)2⁺ (rearranged) + OCH3 + 2 e⁻", "note": "Sn(OMe)2⁺ has 1 stretched or broken C–H bond (2.16 Å) and 1 new O–H contact at a bonding distance (0.98 Å). So this value isn't comparable with an intact ion's.", "ωB97M-V": 9.49, "PBE0-D3(BJ)": 9.38, "r²SCAN-D4": 9.5, "B2GP-PLYP-D3(BJ)": 9.49, "CCSD(T)": 9.68}], "agreement": {"margin": 0.05, "all methods": {"on_each_member's_sign": {"agree": 3, "disagree": 0}, "on_each_pair's_order": {"agree": 2, "disagree": 0, "too_close_to_tell": 1}}, "PBE0-D3(BJ) against ωB97M-V": {"on_each_member's_sign": {"agree": 3, "disagree": 0}, "on_each_pair's_order": {"agree": 2, "disagree": 0, "too_close_to_tell": 1}, "mean_difference": -0.13, "mean_absolute_difference_as_percent_of_the_mean_size": 1.3, "mean_absolute_difference_in_changes_between_members_as_percent_of_their_mean_size": 13.9}, "r²SCAN-D4 against ωB97M-V": {"on_each_member's_sign": {"agree": 3, "disagree": 0}, "on_each_pair's_order": {"agree": 2, "disagree": 0, "too_close_to_tell": 1}, "mean_difference": -0.0567, "mean_absolute_difference_as_percent_of_the_mean_size": 0.7, "mean_absolute_difference_in_changes_between_members_as_percent_of_their_mean_size": 41.7}, "B2GP-PLYP-D3(BJ) against ωB97M-V": {"on_each_member's_sign": {"agree": 3, "disagree": 0}, "on_each_pair's_order": {"agree": 2, "disagree": 0, "too_close_to_tell": 1}, "mean_difference": 0.00667, "mean_absolute_difference_as_percent_of_the_mean_size": 0.3, "mean_absolute_difference_in_changes_between_members_as_percent_of_their_mean_size": 22.2}, "CCSD(T) against ωB97M-V": {"on_each_member's_sign": {"agree": 3, "disagree": 0}, "on_each_pair's_order": {"agree": 2, "disagree": 0, "too_close_to_tell": 1}, "mean_difference": 0.183, "mean_absolute_difference_as_percent_of_the_mean_size": 1.9, "mean_absolute_difference_in_changes_between_members_as_percent_of_their_mean_size": 16.7}}}, {"quantity": "the threshold at 0 K of dissociative attachment, with the electron on what remains, in eV", "methods_and_checks": ["A threshold is the least energy that an electron has to bring for the parts at rest, with no barrier or resonance calculated, and a negative one means that the step gives out energy. Single points in PySCF, in a triple-zeta basis with diffuse functions (quadruple zeta for CCSD(T)), on ωB97X-D3(BJ) structures, with a shared spin–orbit shift and, unless the value is vertical, zero-point energy. A member may never have been made. Each ion has the lowest form that any start reached. Other isomers weren't searched for, and may lie lower. Thresholds of attachment aren't checked against measurements."], "members": [{"member": "e⁻ + SnMe2(OMe) → SnMe2⁻ + OCH3", "ωB97M-V": 1.49, "PBE0-D3(BJ)": 1.38, "r²SCAN-D4": 1.37, "B2GP-PLYP-D3(BJ)": 1.53, "CCSD(T)": 1.53}, {"member": "e⁻ + SnMe(OMe)2 → SnMe(OMe)⁻ + OCH3", "ωB97M-V": 1.1, "PBE0-D3(BJ)": 1.02, "r²SCAN-D4": 1.04, "B2GP-PLYP-D3(BJ)": 1.17, "CCSD(T)": 1.18}, {"member": "e⁻ + Sn(OMe)3 → Sn(OMe)2⁻ + OCH3", "ωB97M-V": 0.46, "PBE0-D3(BJ)": 0.4, "r²SCAN-D4": 0.47, "B2GP-PLYP-D3(BJ)": 0.53, "CCSD(T)": 0.56}], "agreement": {"margin": 0.05, "all methods": {"on_each_member's_sign": {"agree": 3, "disagree": 0}, "on_each_pair's_order": {"agree": 3, "disagree": 0}}, "PBE0-D3(BJ) against ωB97M-V": {"on_each_member's_sign": {"agree": 3, "disagree": 0}, "on_each_pair's_order": {"agree": 3, "disagree": 0}, "mean_difference": -0.0833, "mean_absolute_difference_as_percent_of_the_mean_size": 8.2, "mean_absolute_difference_in_changes_between_members_as_percent_of_their_mean_size": 4.9}, "r²SCAN-D4 against ωB97M-V": {"on_each_member's_sign": {"agree": 3, "disagree": 0}, "on_each_pair's_order": {"agree": 3, "disagree": 0}, "mean_difference": -0.0567, "mean_absolute_difference_as_percent_of_the_mean_size": 6.2, "mean_absolute_difference_in_changes_between_members_as_percent_of_their_mean_size": 12.6}, "B2GP-PLYP-D3(BJ) against ωB97M-V": {"on_each_member's_sign": {"agree": 3, "disagree": 0}, "on_each_pair's_order": {"agree": 3, "disagree": 0}, "mean_difference": 0.06, "mean_absolute_difference_as_percent_of_the_mean_size": 5.9, "mean_absolute_difference_in_changes_between_members_as_percent_of_their_mean_size": 2.9}, "CCSD(T) against ωB97M-V": {"on_each_member's_sign": {"agree": 3, "disagree": 0}, "on_each_pair's_order": {"agree": 3, "disagree": 0}, "mean_difference": 0.0733, "mean_absolute_difference_as_percent_of_the_mean_size": 7.2, "mean_absolute_difference_in_changes_between_members_as_percent_of_their_mean_size": 5.8}}}]}